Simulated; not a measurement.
{"series": "recombinative desorption, as the cover of the other sites changes (reaction: I* + H* → HI(g); crystal: Ge; face: (001)-2×1; at neighbouring atoms of two dimers in one row (Ge–I and Sn–H))", "what_changes": "the cover of the other sites", "about": "These values are gathered from the members' own records, and the series may have further members that aren't given here. A pair of members is compared in the methods that have both. The methods disagree on it if two put it in opposite orders, each by more than any stated margin, and it's otherwise too close to tell if one is within that margin. Signs are counted likewise. A percentage is null where the mean size is within the margin. Agreement between methods doesn't show that they're right.", "quantities": [{"quantity": "the reaction energy, in eV", "methods_and_checks": [{"for": ["H"], "about": "Plane-wave PAW DFT on slabs in the DFT code, with no zero-point terms. A learned potential proposed the structures, r²SCAN+rVV10 converged them, and any other method is a single point on those. This sort of step missed our check against measurements. Against 6 measured barriers to the desorption of H₂ from Si, Ge and diamond, and of HCl and HBr from Ge, with zero-point terms added and the lowest of our mechanisms for each, r²SCAN+rVV10 was off by 0.33 eV on average (15% of their mean size), and too high in 4. On the same structures the error was 0.34 eV (15%) in HSE06-D3(BJ), 0.43 eV (19%) in rev-vdW-DF2, 0.49 eV (21%) in RPBE. Of 8 differences over 0.3 eV between those cases, r²SCAN+rVV10 had the right sign in 8, and was off by 0.63 eV (39%) on average. Most of the references rest on desorption peaks with an assumed prefactor, and are uncertain by about 15%. The largest misses, on diamond, are each for one mechanism. RPBE has no dispersion term, so can put a state that dispersion binds, as it does a large adsorbed molecule, far too high. The methods' agreement is therefore also counted without it. A value “on a cluster” is a hybrid's on the slab, corrected to the named method on a cluster that is cut from it, and so isn't independent of that hybrid's."}, {"for": ["none"], "about": "Plane-wave PAW DFT on slabs in the DFT code, with no zero-point terms. A learned potential proposed the structures, r²SCAN+rVV10 converged them, and any other method is a single point on those. This sort of step missed our check against measurements. Against 6 measured barriers to the desorption of H₂ from Si, Ge and diamond, and of HCl and HBr from Ge, with zero-point terms added and the lowest of our mechanisms for each, r²SCAN+rVV10 was off by 0.33 eV on average (15% of their mean size), and too high in 4. On the same structures the error was 0.34 eV (15%) in HSE06-D3(BJ), 0.43 eV (19%) in rev-vdW-DF2, 0.49 eV (21%) in RPBE. Of 8 differences over 0.3 eV between those cases, r²SCAN+rVV10 had the right sign in 8, and was off by 0.63 eV (39%) on average. Most of the references rest on desorption peaks with an assumed prefactor, and are uncertain by about 15%. The largest misses, on diamond, are each for one mechanism. RPBE has no dispersion term, so can put a state that dispersion binds, as it does a large adsorbed molecule, far too high. The methods' agreement is therefore also counted without it."}], "members": [{"member": "H", "r²SCAN+rVV10": 2.26, "HSE06-D3(BJ)": 2.37, "rev-vdW-DF2": 1.82, "RPBE": 1.47, "ωB97M-V on a cluster": 2.42}, {"member": "none", "r²SCAN+rVV10": 1.7, "HSE06-D3(BJ)": 1.77, "rev-vdW-DF2": 1.38, "RPBE": 0.95}], "agreement": {"margin": 0.03, "all methods but RPBE and ωB97M-V on a cluster": {"on_each_member's_sign": {"agree": 2, "disagree": 0}, "on_each_pair's_order": {"agree": 1, "disagree": 0}}, "all methods": {"on_each_member's_sign": {"agree": 2, "disagree": 0}, "on_each_pair's_order": {"agree": 1, "disagree": 0}}, "HSE06-D3(BJ) against r²SCAN+rVV10": {"on_each_member's_sign": {"agree": 2, "disagree": 0}, "on_each_pair's_order": {"agree": 1, "disagree": 0}, "mean_difference": 0.09, "mean_absolute_difference_as_percent_of_the_mean_size": 4.5, "mean_absolute_difference_in_changes_between_members_as_percent_of_their_mean_size": 7.1}, "rev-vdW-DF2 against r²SCAN+rVV10": {"on_each_member's_sign": {"agree": 2, "disagree": 0}, "on_each_pair's_order": {"agree": 1, "disagree": 0}, "mean_difference": -0.38, "mean_absolute_difference_as_percent_of_the_mean_size": 19.2, "mean_absolute_difference_in_changes_between_members_as_percent_of_their_mean_size": 21.4}, "RPBE against r²SCAN+rVV10": {"on_each_member's_sign": {"agree": 2, "disagree": 0}, "on_each_pair's_order": {"agree": 1, "disagree": 0}, "mean_difference": -0.77, "mean_absolute_difference_as_percent_of_the_mean_size": 38.9, "mean_absolute_difference_in_changes_between_members_as_percent_of_their_mean_size": 7.1}}}]}